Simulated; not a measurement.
{"formula": "Ce2Br5", "space_group": "P2_1/m", "property": "effective masses", "method": {"name": "r²SCAN+U without spin–orbit coupling or phonons, as the bare bands' conductivity masses, averaged over each edge's carriers at 300 K", "program": "The DFT code and BoltzTraP2 26.3.1"}, "notes": ["A carrier's mass is the harmonic mean over directions.", "The distance to the next band is the least at one k-point, among the states within 0.1 eV of the edge.", "A density-of-states mass is that of one band with both spins which would hold as many carriers.", "The moments are held in their order, which a real crystal may have lost at 300 K. Another order, even of nearly the same energy, can halve or double a heavy mass.", "Values are capped at 50 mₑ. A heavier mass is only rough, and the interpolation's noise can make it far too light.", "These masses can depend strongly on the U, and with the same U two codes differed by a quarter in one of our tests. Real carriers in such a crystal may hop as small polarons, which are left out.", "Coordinates of k are in the reciprocal axes of the conventional cell.", "The remaining notes are on the crystal's structure and ground state.", "In our tests on UO₂, CeO₂ and CeF₃, the gap in r²SCAN+U was about 1 to 3 eV too narrow (against the measured gaps in Chen and Kaltsoyannis, J. Phys. Chem. C 126, 11426, 2022; Lukens et al., Chemical Science, 2023; and Itoh et al., Journal of Luminescence, 2009).", "r²SCAN+U can choose the wrong magnetic order, or give one to a crystal that really has none."], "caution": "Some of these results are doubtful; see the notes after them.", "structure": {"cell": {"a": 7.922, "b": 4.257, "c": 13.634, "beta": 90.73}, "sites": [["Ce", "2e", 0.0672, 0.25, 0.3388], ["Ce", "2e", 0.5719, 0.25, 0.8435], ["Br", "2e", 0.1524, 0.25, 0.5676], ["Br", "2e", 0.3091, 0.25, 0.0124], ["Br", "2e", 0.6572, 0.25, 0.6258], ["Br", "2e", 0.6661, 0.25, 0.2274], ["Br", "2e", 0.9535, 0.25, 0.8225]], "relaxed_in": "r²SCAN+U (U = 1 eV on Ce)", "starting_structure": "a calculated one from the Materials Project"}, "values": {"electron_mass_mₑ": "over 50", "electron_masses_by_direction_mₑ": {"along b": 32, "at 14° from a": "over 50", "at 14° from the normal to the ab plane": "over 50"}, "electron_density_of_states_mass_mₑ": 15, "effective_density_of_conduction_states_at_300_K_per_cm3": 1.4e+21, "conduction_bottom_at": "zone-boundary point k = (0.5, 0, −0.5)", "distance_to_the_next_conduction_band_of_its_spin_eV": 0.0, "distance_to_the_conduction_bottom_of_the_other_spin_eV": 0.35, "hole_mass_mₑ": 4.7, "hole_masses_by_direction_mₑ": {"at 2° from a": 2.6, "along b": 4.6, "at 2° from the normal to the ab plane": 25}, "hole_density_of_states_mass_mₑ": 2.7, "effective_density_of_valence_states_at_300_K_per_cm3": 1.1e+20, "valence_top_at": "zone-boundary point k = (0.5, 0, −0.5)", "distance_to_the_next_valence_band_of_its_spin_eV": 0.0, "distance_to_the_valence_top_of_the_other_spin_eV": "over 3"}, "ground_state": {"method": "r²SCAN+U", "program": "dft", "energy_above_hull_meV_per_atom": 0, "magnetic_order": "ferromagnetic", "kind_of_order_is_decided_in_this_method": false}, "notes_on_the_results": {"notes": ["Electrons, whose edge lies at the zone-boundary point k = (0.5, 0, −0.5): 31.5 mₑ along b, 88 at 14° from a and 290 at 14° from the normal to the ab plane, with a harmonic mean of 64. Their density-of-states mass, that of one band with both spins which would hold as many carriers as all their valleys do, is 14.6 mₑ. At the edge's own wavevector, the next band of its spin lies 0.02 eV higher. Among the states within 0.1 eV of the edge, that vertical distance falls to zero. The other spin's edge lies about 0.35 eV higher.", "Holes, whose edge lies at the zone-boundary point k = (0.5, 0, −0.5): 2.61 mₑ at 2° from a, 4.59 along b and 24.8 at 2° from the normal to the ab plane, with a harmonic mean of 4.68. Their density-of-states mass, that of one band with both spins which would hold as many carriers as all their valleys do, is 2.70 mₑ. At the edge's own wavevector, the next band of its spin lies 0.05 eV lower. Among the states within 0.1 eV of the edge, that vertical distance falls to zero. The other spin's edge lies about 3.18 eV lower.", "HSE06 puts the conduction bottom at Γ, so the electrons' masses may differ from these.", "HSE06 puts the valence top near k = (0, 0.25, 0.47), so the holes' masses may differ from these.", "The gap of these bands, 0.27 eV, is well under HSE06's, 0.92, so their edges may be other states than the real ones, or have other shapes.", "The conduction band may be cerium's 4f, which r²SCAN misplaces.", "The remaining notes are on the crystal's structure and ground state.", "The magnetic order is undecided, since the lowest states are too close to rank with confidence.", "An order of the f orbitals shifts atoms by up to 0.03 Å, which is averaged out in the structure that is given."], "on_the_method": {"known_error": "We have no test on magnets or on bands as narrow as its electrons' and holes', whose masses depend strongly on the functional and the U, and whose real carriers often hop as small polarons."}}, "run_times": {"this_property": ["r²SCAN+U single point with band energies, 5 runs (14 atoms, 96 k-points, spin-polarised): from 2.7 min (bands at 78 k-points) to 9.6 min (bands at 320 k-points) on 16 vCPUs (AMD EPYC), summing to 28 min.", "BoltzTraP2, band interpolation and Boltzmann transport (14 atoms, 15 bands, 276 irreducible k-points): 6 s on 4 vCPUs (AMD EPYC).", "Together these used 7.5 vCPU-hours."]}}